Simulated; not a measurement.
{"formula": "ZrNi2", "space_group": "Cmcm", "property": "relaxed structure and formation energy", "method": {"name": "r²SCAN", "program": "dft", "known_error": "On alloys and other crystals with few anions or none in our tests, it missed measured formation enthalpies by 0.05 eV per atom and volumes by 1.5% on average. Its competing phases and elements may have used any of our builds. Put on one zero, their energies agreed within 0.13 meV per atom in nine of ten, but about one magnetic run in fifty ended in another state."}, "notes": ["A learned potential took the relaxation's first steps, and DFT finished it. No distortion of lower symmetry was looked for, except any that an order of spins or orbitals brings, so the crystal may be unstable against one.", "The hull is built from a list of measured and predicted phases of these elements, in the same method. Most of those were relaxed by a learned potential and then loosely by DFT, which in a few left the potential's cell as it was.", "In our tests the cohesive energies of 22 transition metals missed by 0.4 eV per atom on average, and a compound carries its elements' errors in proportion.", "The states at the Fermi level are averaged over about 0.1 eV.", "A label such as Ni1 counts that element's sites, in the structure's order.", "The formation energy is relative to ω-Zr (lower in r²SCAN than its usual form) and ferromagnetic fcc Ni."], "caution": "Some of these results are doubtful; see the notes after them.", "structure": {"cell": {"a": 3.883, "b": 8.765, "c": 4.993}, "sites": [["Zr", "4c", 0, 0.3024, 0.25], ["Ni", "4a", 0, 0, 0], ["Ni", "4c", 0, 0.5957, 0.25]], "relaxed_in": "r²SCAN", "before_relaxation": {"source": "a calculated one from the Alexandria database", "space_group": "Cmcm", "cell": {"a": 3.93, "b": 8.818, "c": 5.039}, "sites": [["Zr", "4c", 0, 0.3011, 0.25], ["Ni", "4a", 0, 0, 0], ["Ni", "4c", 0, 0.5962, 0.25]]}}, "values": {"formation_energy_eV_per_atom": -0.429, "energy_above_hull_meV_per_atom": 17, "cohesive_energy_eV_per_atom": 5.43, "band_gap_eV": 0.0, "states_at_fermi_level_per_eV_per_atom": 0.77, "unenhanced_sommerfeld_coefficient_mJ_per_K2_per_mol_of_atoms": 1.82, "density_g_per_cm3": 8.16, "volume_Å3_per_atom": 14.16, "magnetic_order": "none", "dimensions_of_bonding": 3, "is_polar": false, "nearest_neighbours_Å": {"Ni–Ni": 2.46, "Zr–Ni": 2.57}, "neighbours": {"Zr": "11 Ni at 2.57 to 2.93 Å and 4 Zr at 3.29 Å", "Ni1": "6 Ni (4 at 2.46 and 2 at 2.50 Å) and 6 Zr (4 at 2.89 and 2 at 2.93 Å)", "Ni2": "4 Ni at 2.46 Å and 5 Zr (1 at 2.57, 2 at 2.65 and 2 at 2.66 Å)"}, "lowest_mixture_of_other_formulas": [{"formula": "ZrNi3", "space_group": "P6_3/mmc", "share_of_atoms": 0.667, "formation_energy_eV_per_atom": -0.441, "structure_is_from": "the Materials Project"}, {"formula": "ZrNi", "space_group": "Cmcm", "share_of_atoms": 0.333, "formation_energy_eV_per_atom": -0.456, "structure_is_from": "the Materials Project"}], "energy_above_that_mixture_meV_per_atom": 17}, "measured": ["Measured on ZrNi2 (Fd-3m): volume 13.78 Å³/atom (diffraction).", "Measured on ZrNi2 (Fd-3m): volume 13.84 Å³/atom (diffraction)."], "notes_on_the_results": {"notes": ["Another structure of this formula, one built by analogy with a form of ZrMn₂, in space group P6_3/mmc, lies 42 meV per atom above the crystal.", "Not all of this formula's structures in our list were calculated, and another may lie nearer to the crystal in energy than the one that is 42 meV per atom higher.", "The relaxed crystal is itself among the listed phases, one from Alexandria.", "No lower state came from starting with parallel or opposed spins. The first, coarse run had moments, which died in the relaxation."]}, "run_times": {"relaxation_and_ground_state": ["The learned potential PET-OMat, first guess at the structure, which DFT may not use (6 atoms): 9 s on 4 vCPUs (Intel Xeon).", "r²SCAN single point, 9 runs: from 6 s (6 atoms, 384 k-points, light settings) to 38 s (12 atoms, 192 k-points, spin-polarised, light settings) on 4 vCPUs, summing to 3.0 min.", "r²SCAN single point, 2 runs (12 atoms, 192 k-points, spin-polarised, light settings): 18 to 30 s each on 16 vCPUs (Intel Xeon).", "r²SCAN relaxation, 3 runs (6 atoms, 5 steps): from 11 s (480 k-points, spin-polarised) to 12 s (1,120 k-points) on 16 vCPUs (AMD EPYC), summing to 34 s.", "r²SCAN single point with band energies (6 atoms, 480 k-points, bands at 430 k-points): 10 s on 16 vCPUs (Intel Xeon).", "Together these used 37 vCPU-minutes."]}}